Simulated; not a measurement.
{"formula": "Na2Sr3ZrO6", "space_group": "C2/m", "property": "Bader charges", "method": {"name": "r²SCAN, with Bader's analysis of the density", "program": "our DFT code", "known_error": "In our tests on over 100 crystals, our DFT code's and VASP's mean charges of an element differed by 0.01 e in the median, and by about 0.3 e at most, in perchlorates, where our DFT code's match a calculation with all the electrons."}, "notes": ["A Bader charge is not an oxidation state: in a salt it's usually smaller, and in an alloy it also counts how the atoms share the space.", "Our own script averages the atoms' charges, and gives any maximum of the density on a bond between two like atoms of a non-metal or metalloid to those atoms.", "The remaining notes are on the crystal's structure and ground state.", "The gap in r²SCAN is typically 20 to 30% too narrow, by our tests."], "structure": {"cell": {"a": 6.079, "b": 10.45, "c": 5.914, "beta": 109.91}, "sites": [["Na", "4g", 0, 0.1654, 0], ["Sr", "2c", 0, 0, 0.5], ["Sr", "4h", 0, 0.3268, 0.5], ["Zr", "2b", 0, 0.5, 0], ["O", "4i", 0.289, 0, 0.2299], ["O", "8j", 0.2213, 0.3544, 0.2284]], "relaxed_in": "r²SCAN", "starting_structure": "a calculated one from the Alexandria database"}, "values": {"mean_charges_e": {"Na": 0.86, "Sr": 1.52, "Zr": 2.59, "O": -1.48}, "mean_basin_volumes_Å3": {"Na": 8.4, "Sr": 16.5, "Zr": 10.7, "O": 16.6}}, "ground_state": {"method": "r²SCAN", "program": "our DFT code", "energy_above_hull_meV_per_atom": 70, "magnetic_order": "none"}, "run_times": {"this_property": ["Our DFT code, r²SCAN single point with Bader charges (12 atoms, 252 k-points): 27 s on 4 vCPUs (Intel Xeon)."]}}